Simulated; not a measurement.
{"formula": "LaMn2Si2B", "space_group": "P4/mmm", "property": "surface energy and work function", "of": {"face": "(1 0 1)", "terminations": ["Si, with LaMn at 0.90 Å beneath it as cut", "MnB, with Si at 0.76 Å beneath it as cut"]}, "method": {"name": "r²SCAN on a slab", "program": "dft", "known_error": "In our r²SCAN tests on four faces of Fe and Ni, work functions were 0.25 to 1.0 eV too low, and Fe's mean surface energy matched measurement; other magnets' are untested."}, "notes": ["The slab was started in the crystal's magnetic order, and no other was tried at the face.", "The surface stress is rough: in our test on one face of a metal, it went from 0.8 to 1.9 N/m with the mesh and the thickness.", "The moments are sizes, for each element's outermost atoms, however deep those lie. Each is within a sphere whose radius is about 0.4 of its atom's shortest bond, so a change in that bond at the face changes the value by that alone.", "The cut breaks 14.1 La–Mn (3.45 Å), 14.1 La–Si (3.18 Å), 7.0 Mn–Mn (2.92 Å), 7.0 Mn–Si (2.55 Å), 3.5 La–B (2.76 Å), 3.5 Mn–B (2.06 Å) and 3.5 Si–Si (2.52 Å) bonds per nm², for the two new faces together.", "The slab's two sides differ, so its energy and stress are their means, and any pair of numbers is in the order of the terminations.", "The slab is bare and stoichiometric. A learned potential (PET-OMat) chose its cut and starting positions, from which r²SCAN relaxed it, with its middle held. A reconstruction may have been missed, and no other thickness was tried.", "The remaining notes are on the crystal's structure and ground state.", "r²SCAN can give a metal moments that are too large, or that the real one lacks, and can choose the wrong order."], "caution": "The crystal's structure or ground state is in some doubt; see the notes after the results.", "values": {"mean_surface_energy_J_per_m2": 1.58, "work_function_eV": [3.75, 4.64], "mean_tensile_surface_stress_averaged_over_directions_N_per_m": 1.0, "outer_atoms_move_out_from_slab_middle_A": [{"Si": -0.16}, {"Mn": -0.1, "B": -0.01}], "moment_within_spheres_of_topmost_atoms_μB": [{"Mn": 2.7}, {"Mn": 3.06}], "their_moment_within_spheres_in_the_crystal_μB": [{"Mn": 2.7}, {"Mn": 2.7}]}, "structure": {"cell": {"a": 4.126, "c": 5.529}, "sites": [["La", "1a", 0, 0, 0], ["Mn", "2e", 0, 0.5, 0.5], ["Si", "2h", 0.5, 0.5, 0.2282], ["B", "1b", 0, 0, 0.5]], "relaxed_in": "r²SCAN", "starting_structure": "a calculated one, made by putting other elements into a structure from the Materials Project or the Crystallography Open Database and relaxing it with the learned potential PET-OMat", "slab": {"atoms": 24, "thickness_A": 13.2, "surface_cell": {"a": 4.13, "b": 6.9, "gamma": 90.0}}}, "ground_state": {"method": "r²SCAN", "program": "dft", "energy_above_hull_meV_per_atom": 111, "magnetic_order": "ferromagnetic", "kind_of_order_is_decided_in_this_method": false}, "notes_on_the_results": {"notes": ["Another cut of this face gives 1.57 J/m².", "The remaining notes are on the crystal's structure and ground state.", "The magnetic order is undecided, since the lowest states are too close to rank with confidence."]}, "run_times": {"this_property": ["The learned potential PET-OMat, first guess at the structure, which DFT may not use (6 atoms): 8 s on 4 vCPUs (Intel Xeon).", "The learned potential PET-OMat, screening and relaxations of candidate slabs, 3 runs (at most 96 atoms): from 38 s (1 face) to 2.0 min (12 faces) on 16 vCPUs, summing to 3.7 min.", "r²SCAN relaxation in a fixed cell, 6 runs (spin-polarised, cell with vacuum): from 17 s (12 atoms, 81 k-points, 6 steps) to 2.8 min (48 atoms, 27 k-points, 5 steps) on 16 vCPUs, summing to 6.7 min.", "r²SCAN single point, 12 runs (spin-polarised): from 17 s (6 atoms, 2,240 k-points) to 90 s (48 atoms, 56 k-points, cell with vacuum) on 16 vCPUs, summing to 7.7 min.", "Together these used 4.8 vCPU-hours.", "These runs were for 6 cuts of its faces together."]}}